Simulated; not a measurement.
{"formula": "Ce5Ta2O12", "space_group": "C2/m", "property": "electric field gradients and quadrupole couplings", "method": {"name": "r²SCAN+U (U = 1 eV on Ce)", "program": "dft", "known_error": "In our tests on 74 crystals, none a known magnet or with a U, 83 quadrupole couplings lay typically 10% from the measured ones, but small ones can be far off, and in four salts with nearly degenerate d orbitals Fe's Mössbauer splittings were mostly 1.6 to 3 times too large."}, "notes": ["The gradients are for atoms at rest. Vzz is the tensor's principal value of largest size. A coupling is the size of eQVzz/h, for the isotope's tabulated quadrupole moment Q (Stone, IAEA, INDC(NDS)-0833, 2021). A site's number counts its element's sites in the structure's order.", "Spin–orbit coupling is left out, which can move the gradients at and beside Ce and Ta. In our tests it moved some heavy elements' by next to nothing, and Bi's in Bi₂Se₃ by over half.", "The gradients are those of the magnetic state, whose order, uneven filling of the orbitals or slight distortion can give a site a gradient or an asymmetry that the structure's symmetry forbids. Where it makes a site's atoms differ, the largest is given. An NQR line leaves out the hyperfine field of that order, which would split it.", "The remaining notes are on the crystal's structure and ground state.", "In our tests on UO₂, CeO₂ and CeF₃, the gap in r²SCAN+U was about 1 to 3 eV too narrow (against the measured gaps in Chen and Kaltsoyannis, J. Phys. Chem. C 126, 11426, 2022; Lukens et al., Chemical Science, 2023; and Itoh et al., Journal of Luminescence, 2009).", "r²SCAN+U can choose the wrong magnetic order, or give one to a crystal that really has none."], "caution": "The crystal's structure or ground state is in some doubt; see the notes after the results.", "structure": {"cell": {"a": 12.879, "b": 6.076, "c": 7.749, "beta": 107.39}, "sites": [["Ce", "2a", 0, 0, 0], ["Ce", "4i", 0.3074, 0, 0.1399], ["Ce", "4i", 0.3088, 0, 0.6708], ["Ta", "4h", 0, 0.2347, 0.5], ["O", "4i", -0.0007, 0, 0.3136], ["O", "4i", 0.4991, 0, 0.675], ["O", "8j", 0.1554, 0.2504, 0.0775], ["O", "8j", 0.1587, 0.2617, 0.5789]], "relaxed_in": "r²SCAN+U (U = 1 eV on Ce)", "starting_structure": "a calculated one from the Alexandria database"}, "values": {"sites": {"Ce1": {"Vzz_1e21_V_per_m2": null}, "Ce2": {"Vzz_1e21_V_per_m2": null}, "Ce3": {"Vzz_1e21_V_per_m2": null}, "Ta": {"Vzz_1e21_V_per_m2": -22.4, "asymmetry": 0.36, "isotope": "181Ta", "quadrupole_coupling_size_MHz": 1715, "highest_NQR_line_MHz": 363}, "O1": {"Vzz_1e21_V_per_m2": -2.22, "asymmetry": 0.61, "Vzz_axis": "at 90° to its shortest bond (to Ta)", "isotope": "17O", "quadrupole_coupling_size_MHz": 1.37, "highest_NQR_line_MHz": 0.387}, "O2": {"Vzz_1e21_V_per_m2": 2.1, "asymmetry": 0.32, "Vzz_axis": "along b", "isotope": "17O", "quadrupole_coupling_size_MHz": 1.3, "highest_NQR_line_MHz": 0.382}, "O3": {"Vzz_1e21_V_per_m2": -0.55, "asymmetry": 0.43, "Vzz_axis": "at 68° to its shortest bond (to Ce)", "isotope": "17O", "quadrupole_coupling_size_MHz": 0.342, "highest_NQR_line_MHz": 0.099}, "O4": {"Vzz_1e21_V_per_m2": 1.39, "asymmetry": 0.79, "Vzz_axis": "along c", "isotope": "17O", "quadrupole_coupling_size_MHz": 0.862, "highest_NQR_line_MHz": 0.236}}}, "ground_state": {"method": "r²SCAN+U", "program": "dft", "energy_above_hull_meV_per_atom": 44, "magnetic_order": "antiferromagnetic"}, "notes_on_the_results": {"notes": ["In 10²¹ V/m², Vzz comes out as −12.9 (asymmetry 0.49) at Ce1, −0.56 (asymmetry 0.62) at Ce2 and +2.49 (asymmetry 0.04) at Ce3. That isn't given as a value, since the f shell may be partly filled, and this calculation can't be relied on for which of its orbitals are filled.", "By Löwdin's projections, O1's p orbital along the axis of Vzz holds 1.70 electrons, and the two across it 1.63 each on average; O2's p orbital along the axis of Vzz holds 1.64 electrons, and the two across it 1.67 each on average; O4's p orbital along the axis of Vzz holds 1.64 electrons, and the two across it 1.66 each on average. These counts move charge from anions to cations, so they compare only between sites with like neighbours, and to about 0.03 electron. In our tests an imbalance of under 0.2 electron followed the gradient poorly.", "The remaining notes are on the crystal's structure and ground state.", "The electrons with a U may settle in several states, and this is the lowest that a search found in this cell."]}, "run_times": {"this_property": ["r²SCAN+U single point with electric field gradients (38 atoms, 90 k-points, spin-polarised): 6.6 min on 16 vCPUs (Intel Xeon).", "r²SCAN+U single point (38 atoms, 90 k-points, spin-polarised): 3.9 min on 16 vCPUs (Intel Xeon).", "Together these used 2.8 vCPU-hours."]}}